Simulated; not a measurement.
{"material": "amorphous Si₀.₆Ta₀.₄O₁.₆N₀.₄ on monolayer WS₂", "family": "amorphous insulators on monolayer channels", "design": {"channel": "WS2", "host": "Si", "guest": "Ta", "share": 0.4, "nitrogen": 0.2}, "what": "one cell of amorphous Si₀.₆Ta₀.₄O₁.₆N₀.₄", "formula": "Ta14N14O56Si21", "method": "Quenched from the melt with the learned potential PET-MAD, which also gave the vibrations, and relaxed with its cell in r²SCAN (our DFT code). The gap with vibrations is from one snapshot, so its difference from the gap at rest is noisy. A gap is at Γ. It passes over one filled level for every 20 anions, and up to as many empty ones that are spread over fewer than ten atoms. The optical permittivity is from r²SCAN in VASP.", "check_against_measurements": {"summary": "This method failed its check, against 20 barriers for holes by photoemission on MoS₂ and WS₂ of one or more layers. A change of insulator was 1.31 eV off (root mean square), where 0.5 was allowed and predicting no change gives 1.28. The values were 1.0 eV off, and the worst, one each of TiO₂ and ZnO, 2.5 eV. Three changes of channel on silica were 0.95 eV off, against 0.57. Six conduction edges by internal photoemission were from 0.4 eV too low to 1.4 eV too high. These figures are from before hydrogen was tethered to the anions in the melt. The channel's gap, which the barrier for electrons subtracts, is unchecked, as are the density, the permittivity and the bonds.", "properties": {}}, "caveats": ["By our own rule, a cell is partly crystallised if its cations' strongest Bragg peak is over half a perfect crystal's. Glassy ones have 0.15 to 0.4 of it, and some lie between.", "The hybrid's gaps of these glasses can miss those of real films by about 2 eV either way. Silica's is 9.9 eV against a measured 8.9 (Afanas'ev and Stesmans, 2000)."], "quench_ps": 13.8, "partly_crystallised": false, "density_g_cm3": 4.487, "optical_permittivity_zz": 3.238, "gap_ev": {"r2scan": 3.142, "hse06": 4.062, "dielectric_dependent_pbe0": 5.324, "dielectric_dependent_pbe0_with_vibrations": 5.314}, "cations": {"Si": {"anions_around": 4.048, "median_bond_angstrom": 1.638}, "Ta": {"anions_around": 5.143, "median_bond_angstrom": 1.943}}, "largest_force_left_ev_angstrom": 0.035, "structure_from_learned_potential": {"lattice_angstrom": [[11.636, 0.0, 0.0], [0.0, 11.636, 0.0], [0.0, 0.0, 11.636]], "sites_fractional": [["O", 0.0886, 0.9863, 0.46], ["Si", 0.5117, 0.7686, 0.7225], ["Si", 0.0101, 0.051, 1.0], ["O", 0.7342, 0.7171, 0.8553], ["Si", 0.3163, 0.9243, 0.714], ["O", 0.5434, 0.3952, 0.7954], ["N", 0.4013, 0.4393, 0.9721], ["Si", 0.52, 0.2372, 0.4055], ["O", 0.9319, 0.978, 0.0898], ["O", 0.2223, 0.1442, 0.5783], ["Si", 0.3654, 0.1508, 0.5952], ["O", 0.9047, 0.3275, 0.1212], ["O", 0.4132, 0.7553, 0.2696], ["Si", 0.243, 0.9233, 0.987], ["O", 0.9316, 0.6762, 0.394], ["O", 0.024, 0.5375, 0.1797], ["O", 0.3921, 0.1937, 0.9202], ["O", 0.885, 0.4466, 0.3156], ["O", 0.1911, 0.9354, 0.6543], ["Si", 0.1297, 0.038, 0.5829], ["N", 0.4198, 0.1367, 0.455], ["O", 0.1865, 0.4036, 0.0436], ["Si", 0.5606, 0.3328, 0.6413], ["O", 0.6062, 0.5366, 0.9465], ["O", 0.8562, 0.5598, 0.9964], ["N", 0.3828, 0.8027, 0.6679], ["O", 0.2543, 0.3846, 0.7983], ["Ta", 0.4423, 0.1353, 0.072], ["O", 0.101, 0.4188, 0.6437], ["O", 0.837, 0.3673, 0.5486], ["O", 0.732, 0.007, 0.2122], ["Ta", 0.0085, 0.8442, 0.4172], ["Ta", 0.3969, 0.3275, 0.8369], ["Ta", 0.6129, 0.5522, 0.779], ["N", 0.7325, 0.9142, 0.9757], ["O", 0.394, 0.1386, 0.2261], ["O", 0.5802, 0.4783, 0.6223], ["O", 0.8177, 0.1401, 0.563], ["Ta", 0.5475, 0.4415, 0.0693], ["O", 0.9581, 0.5786, 0.583], ["Si", 0.2794, 0.5077, 0.0102], ["O", 0.4755, 0.5095, 0.1974], ["O", 0.1189, 0.9771, 0.961], ["N", 0.7372, 0.5802, 0.4449], ["N", 0.9211, 0.8523, 0.5506], ["O", 0.7159, 0.9753, 0.448], ["Ta", 0.8736, 0.499, 0.4641], ["Si", 0.1208, 0.3602, 0.7685], ["O", 0.5847, 0.3028, 0.5052], ["O", 0.6797, 0.275, 0.6912], ["Ta", 0.0461, 0.5676, 0.7136], ["Si", 0.9867, 0.1545, 0.7691], ["N", 0.2847, 0.8658, 0.8551], ["O", 0.4594, 0.6538, 0.8075], ["Ta", 0.2617, 0.8156, 0.2528], ["Ta", 0.1569, 0.4548, 0.1972], ["O", 0.0448, 0.4545, 0.839], ["Si", 0.6486, 0.0306, 0.3418], ["O", 0.4617, 0.5471, 0.4221], ["O", 0.1043, 0.2253, 0.7941], ["Ta", 0.5894, 0.6224, 0.4942], ["Ta", 0.816, 0.9736, 0.588], ["O", 0.0512, 0.1646, 0.0687], ["N", 0.4279, 0.2656, 0.6676], ["O", 0.1454, 0.7613, 0.3519], ["Ta", 0.7887, 0.7245, 0.3331], ["Si", 0.3958, 0.0456, 0.3359], ["O", 0.0127, 0.0691, 0.659], ["N", 0.2854, 0.9565, 0.3142], ["Si", 0.8028, 0.2577, 0.6317], ["O", 0.5668, 0.8566, 0.8124], ["O", 0.2293, 0.8305, 0.0912], ["Si", 0.8806, 0.0005, 0.2164], ["Si", 0.5351, 0.8211, 0.2852], ["O", 0.8952, 0.2523, 0.7363], ["Si", 0.4148, 0.4655, 0.3181], ["Si", 0.992, 0.2323, 0.1754], ["Si", 0.7068, 0.8633, 0.8468], ["O", 0.3323, 0.0184, 0.0321], ["O", 0.1783, 0.6608, 0.699], ["N", 0.6182, 0.7504, 0.383], ["O", 0.2496, 0.6045, 0.913], ["Si", 0.8325, 0.6173, 0.8724], ["O", 0.2618, 0.5761, 0.131], ["N", 0.5203, 0.9629, 0.322], ["Ta", 0.298, 0.7081, 0.7994], ["N", 0.7612, 0.9295, 0.7275], ["N", 0.6042, 0.6875, 0.6481], ["O", 0.6215, 0.1663, 0.3369], ["O", 0.9269, 0.1292, 0.2523], ["Si", 0.6601, 0.9346, 0.0898], ["O", 0.9462, 0.085, 0.8815], ["O", 0.5328, 0.2782, 0.0769], ["O", 0.0908, 0.3062, 0.241], ["O", 0.6099, 0.8252, 0.1644], ["O", 0.5618, 0.0347, 0.0758], ["O", 0.7014, 0.44, 0.1376], ["O", 0.387, 0.0403, 0.6846], ["Ta", 0.8572, 0.4838, 0.1443], ["O", 0.2751, 0.4597, 0.3172], ["O", 0.9513, 0.6578, 0.8128], ["O", 0.7933, 0.6408, 0.2049], ["O", 0.4625, 0.3355, 0.327], ["O", 0.7716, 0.5215, 0.7837], ["N", 0.894, 0.8803, 0.3005]]}, "structure_after_r2scan": {"lattice_angstrom": [[11.963, -0.344, 0.077], [-0.344, 11.505, 0.123], [0.077, 0.123, 11.346]], "sites_fractional": [["O", 0.0905, 0.9872, 0.4515], ["Si", 0.5086, 0.7762, 0.723], ["Si", 0.0148, 0.0502, 0.9994], ["O", 0.7453, 0.725, 0.8444], ["Si", 0.3078, 0.9268, 0.7173], ["O", 0.5457, 0.3978, 0.8029], ["N", 0.4012, 0.4444, 0.9773], ["Si", 0.5294, 0.2334, 0.4075], ["O", 0.935, 0.9716, 0.0899], ["O", 0.227, 0.1476, 0.5734], ["Si", 0.3656, 0.1548, 0.5975], ["O", 0.8966, 0.3316, 0.1164], ["O", 0.4044, 0.7461, 0.278], ["Si", 0.2403, 0.9196, 0.9944], ["O", 0.9258, 0.6753, 0.3851], ["O", 0.0252, 0.5315, 0.181], ["O", 0.3782, 0.1937, 0.9252], ["O", 0.8662, 0.4488, 0.3144], ["O", 0.1876, 0.936, 0.6522], ["Si", 0.1318, 0.0391, 0.5763], ["N", 0.4275, 0.13, 0.4603], ["O", 0.1891, 0.3998, 0.0549], ["Si", 0.5674, 0.3322, 0.6468], ["O", 0.6046, 0.5527, 0.9485], ["O", 0.8596, 0.5677, 0.9893], ["N", 0.3843, 0.8147, 0.6731], ["O", 0.2583, 0.3841, 0.7973], ["Ta", 0.4476, 0.1303, 0.0686], ["O", 0.1068, 0.4172, 0.6401], ["O", 0.8365, 0.3806, 0.5632], ["O", 0.7266, 0.9974, 0.2098], ["Ta", 0.0048, 0.8412, 0.416], ["Ta", 0.3948, 0.3319, 0.8419], ["Ta", 0.6133, 0.5608, 0.7788], ["N", 0.7376, 0.9175, 0.9759], ["O", 0.4051, 0.131, 0.2269], ["O", 0.5895, 0.4792, 0.6224], ["O", 0.816, 0.1508, 0.5565], ["Ta", 0.5498, 0.4464, 0.0722], ["O", 0.9844, 0.5771, 0.5637], ["Si", 0.2848, 0.5073, 0.0214], ["O", 0.4771, 0.5112, 0.2011], ["O", 0.132, 0.9937, 0.9778], ["N", 0.7377, 0.591, 0.4564], ["N", 0.9189, 0.8505, 0.5503], ["O", 0.7191, 0.9733, 0.4472], ["Ta", 0.8705, 0.5105, 0.4625], ["Si", 0.1267, 0.3607, 0.7692], ["O", 0.595, 0.3007, 0.508], ["O", 0.6799, 0.2736, 0.7008], ["Ta", 0.0542, 0.5648, 0.7065], ["Si", 0.9858, 0.1495, 0.7633], ["N", 0.2726, 0.8629, 0.8588], ["O", 0.4552, 0.6574, 0.8093], ["Ta", 0.2585, 0.8039, 0.2621], ["Ta", 0.1534, 0.4521, 0.2074], ["O", 0.0547, 0.4533, 0.8408], ["Si", 0.6485, 0.0264, 0.3425], ["O", 0.4581, 0.5371, 0.4305], ["O", 0.1012, 0.2235, 0.7914], ["Ta", 0.5871, 0.6196, 0.4937], ["Ta", 0.8268, 0.9818, 0.5807], ["O", 0.0365, 0.1754, 0.0592], ["N", 0.431, 0.2718, 0.6684], ["O", 0.1397, 0.755, 0.3646], ["Ta", 0.784, 0.7275, 0.3292], ["Si", 0.4021, 0.0364, 0.3413], ["O", 0.0116, 0.0723, 0.6446], ["N", 0.2904, 0.9461, 0.3223], ["Si", 0.8009, 0.2605, 0.6387], ["O", 0.5758, 0.8584, 0.8131], ["O", 0.2163, 0.8231, 0.0998], ["Si", 0.8723, 0.9961, 0.2122], ["Si", 0.5267, 0.8141, 0.2807], ["O", 0.8922, 0.2419, 0.7428], ["Si", 0.4145, 0.4554, 0.3227], ["Si", 0.9781, 0.2358, 0.17], ["Si", 0.7127, 0.8688, 0.844], ["O", 0.3463, 0.0003, 0.0367], ["O", 0.1872, 0.66, 0.6958], ["N", 0.616, 0.7426, 0.369], ["O", 0.2488, 0.6006, 0.9205], ["Si", 0.8356, 0.6238, 0.861], ["O", 0.2642, 0.5778, 0.1424], ["N", 0.521, 0.9553, 0.3271], ["Ta", 0.2995, 0.7064, 0.8033], ["N", 0.7681, 0.9423, 0.723], ["N", 0.5942, 0.6951, 0.6449], ["O", 0.6253, 0.1634, 0.3362], ["O", 0.9105, 0.1292, 0.2473], ["Si", 0.6532, 0.9369, 0.0821], ["O", 0.9562, 0.0629, 0.8731], ["O", 0.5319, 0.2822, 0.0669], ["O", 0.0747, 0.3036, 0.2458], ["O", 0.5836, 0.827, 0.1481], ["O", 0.5716, 0.0447, 0.0631], ["O", 0.7011, 0.4416, 0.1317], ["O", 0.3771, 0.0492, 0.6972], ["Ta", 0.8562, 0.4879, 0.1414], ["O", 0.2788, 0.4388, 0.3209], ["O", 0.954, 0.6548, 0.7948], ["O", 0.7923, 0.6457, 0.1978], ["O", 0.471, 0.3309, 0.3287], ["O", 0.7652, 0.5272, 0.7784], ["N", 0.8876, 0.8802, 0.3026]]}, "run_times": ["r²SCAN and HSE06 on the channel in our DFT code, 2 runs (3 to 12 atoms): 22 to 28 s each on 16 vCPUs (AMD EPYC, Intel Xeon).", "melt, quench and vibrations of the glass with PET-MAD, 6 runs (105 atoms): 845 to 952 s each on 4 vCPUs (Intel Xeon).", "r²SCAN relaxation of the glass in our DFT code, 6 runs (105 atoms): 141 to 367 s each on 16 vCPUs (AMD EPYC, Intel Xeon).", "levels of the glass in our DFT code, once with HSE06 and twice with dielectric-dependent PBE0, 6 runs (105 atoms): 187 to 433 s each on 16 vCPUs (AMD EPYC, Intel Xeon).", "melt and quench of the film with PET-MAD, 16 runs (132 atoms): 909 to 2,405 s each on 4 vCPUs (AMD EPYC, Intel Xeon).", "relaxation of the sheet on the film with PET-MAD and D3, 16 runs (168 atoms): 237 to 1,228 s each on 4 vCPUs (AMD EPYC, Intel Xeon).", "r²SCAN+rVV10 relaxation of the stack in our DFT code, 16 runs (168 atoms): 63 to 163 s each on 16 vCPUs (AMD EPYC, Intel Xeon)."]}